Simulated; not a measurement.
{"formula": "Rb3CdNi2F9", "space_group": "P-3m1", "property": "band gap", "method": {"name": "HSE06, without phonons or spin–orbit coupling", "program": "dft", "known_error": "In our tests on 44 magnetic insulators of 3d metals, HSE06 missed the measured gap, mostly an edge of absorption, by 0.7 eV on average, and was usually too wide."}, "notes": ["Excitations within a partly filled d shell can absorb light far below this gap.", "The remaining notes are on the crystal's structure and ground state.", "r²SCAN+U can choose the wrong magnetic order, or give one to a crystal that really has none."], "structure": {"cell": {"a": 5.908, "c": 7.259}, "sites": [["Rb", "1a", 0, 0, 0], ["Rb", "2d", "1/3", "2/3", 0.3296], ["Cd", "1b", 0, 0, 0.5], ["Ni", "2d", "1/3", "2/3", 0.8432], ["F", "3e", 0.5, 0, 0], ["F", "6i", 0.175, 0.825, 0.6795]], "relaxed_in": "r²SCAN+U (U = 2.4 eV on Ni)", "starting_structure": "a calculated one from the Alexandria database"}, "values": {"band_gap_eV": 6.02, "gap_type": "indirect, but nearly direct", "valence_top_at": "L", "conduction_bottom_at": "Γ", "least_direct_gap_eV": 6.04, "least_direct_gap_at": "Γ", "sizes_of_the_largest_moments_within_atomic_spheres_μB": {"Ni": 1.76}}, "ground_state": {"method": "r²SCAN+U", "program": "dft", "energy_above_hull_meV_per_atom": 0, "band_gap_eV": 5.1, "magnetic_order": "antiferromagnetic"}, "run_times": {"this_property": ["HSE06 single point with band energies (15 atoms, 36 k-points, bands at 4 k-points, spin-polarised): 61 s on 16 vCPUs (Intel Xeon)."]}}